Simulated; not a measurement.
{"formula": "Sr2SnO2Se2", "space_group": "C2/m", "property": "orbital make-up of the electronic states", "method": {"name": "r²SCAN, with Löwdin's projections of the states", "program": "our DFT code", "known_error": "In our tests on 61 crystals, our DFT code and VASP agreed within 0.05 eV on a centre and 1 point on a share nine times in ten, but another choice of orbitals often changes a share by 10 to 60% of itself, and typically moves a centre by 0.1 eV, or by 0.3 for an early metal's d and 0.7 for a metal's p."}, "notes": ["Our DFT code projects the states on free atoms' orbitals, made orthogonal by Löwdin's method, and our own script averages over energy, so counts and shares are approximate.", "A shell's centre is the mean energy of the middle 80% of its filled states, over all its element's atoms, and its marks are the means around their 10% and 90% points. Its count includes its share of the bonds, so a formally empty shell has one too.", "Energies are from the valence-band top, and states are counted down to −12 eV, or −17 for Sn 5s. A shell may have gaps between its marks, so its centre is a mean and needn't be a level. Weight in a distant band can pull a mark far out, and the centre too.", "The shares of the highest filled and the lowest empty state are means over any states that are degenerate with them. Those within 0.3 eV can differ, since a flatter band nearby can outweigh that state.", "The rest of the states lies in shells that aren't named, such as most elements' outer s, or in no orbital, as between the atoms. At the lowest empty state it is so large that the named shells are a poor description. Most metals' empty p shells aren't projected on, so their neighbours' counts and shares take in part of that weight.", "The empty d shell of Sr is projected on for the shares, and not for the counts.", "The d shell of Sr is wide enough to take in part of the neighbours' states, so its weight in the filled states can be too high.", "These states are calculated without spin–orbit coupling, which would split Se 4p and Sn 5p.", "The remaining notes are on the crystal's structure and ground state.", "The gap in r²SCAN is typically 20 to 30% too narrow, by our tests."], "caution": "Some of these results are doubtful; see the notes after them.", "structure": {"cell": {"a": 12.192, "b": 3.949, "c": 7.311, "beta": 121.05}, "sites": [["Sr", "4i", 0.1924, 0, 0.7427], ["Sn", "2a", 0, 0, 0], ["O", "4i", 0.1818, 0, 0.0746], ["Se", "4i", 0.4458, 0, 0.6969]], "relaxed_in": "r²SCAN", "starting_structure": "a calculated one from the Alexandria database"}, "values": {"filled_shells": {"Sn 5s": {"electrons_per_atom": 0.9, "centre_eV": -6.62, "lower_mark_eV": -11.2, "upper_mark_eV": -6.0}, "Sn 5p": {"electrons_per_atom": 1.5, "centre_eV": -4.37, "lower_mark_eV": -11.8, "upper_mark_eV": -2.0}, "O 2p": {"electrons_per_atom": 5.2, "centre_eV": -2.25, "lower_mark_eV": -4.2, "upper_mark_eV": -0.9}, "Se 4p": {"electrons_per_atom": 5.0, "centre_eV": -1.36, "lower_mark_eV": -3.8, "upper_mark_eV": -0.4}}, "shares_within_0.3_eV_of_the_valence_band_top_percent": {"Se 4p": 82, "O 2p": 11, "Sr 4d": 4, "Sn 5p": 1, "the rest": 2}, "shares_within_0.3_eV_of_the_conduction_band_bottom_percent": {"Sn 5s": 37, "O 2p": 23, "Sr 4d": 14, "Se 4p": 12, "Sn 5p": 1, "the rest": 14}, "shares_of_the_highest_filled_state_percent": {"Se 4p": 88, "O 2p": 8, "Sr 4d": 3, "the rest": 2}, "shares_of_the_lowest_empty_state_percent": {"Sn 5s": 28, "O 2p": 13, "Se 4p": 11, "Sr 4d": 3, "the rest": 45}}, "ground_state": {"method": "r²SCAN", "program": "our DFT code", "energy_above_hull_meV_per_atom": 62, "magnetic_order": "none"}, "notes_on_the_results": {"notes": ["What a shell has below the lowest energy that is counted, as in the 2s bands of N, O and F, is left out, so its count can be short. That limit may run through a band here, so the marks and centres of Sn 5p may depend on it."]}, "run_times": {"this_property": ["Our DFT code, r²SCAN single point with density of states, 2 runs (7 atoms, 7×7×7 k-mesh, 16×16×16 k-mesh for the density of states): 33 to 35 s each on 16 vCPUs (AMD EPYC).", "Of these, the runs added for the analysis of the shells (methods run: r²SCAN) used 9.3 vCPU-minutes.", "Of these, the runs added for the analysis of the band edges (methods run: r²SCAN) used 8.8 vCPU-minutes.", "A calculation may also rest on runs that weren't added for it."]}}